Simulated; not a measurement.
{"formula": "Y3Ag4Ga2", "space_group": "C2/m", "property": "relaxed structure and formation energy", "method": {"name": "r²SCAN", "program": "dft", "known_error": "On alloys and other crystals with few anions or none in our tests, it missed measured formation enthalpies by 0.05 eV per atom and volumes by 1.5% on average. Its competing phases and elements may have used any of our builds. Put on one zero, their energies agreed within 0.13 meV per atom in nine of ten, but about one magnetic run in fifty ended in another state."}, "notes": ["A learned potential took the relaxation's first steps, and DFT finished it. No distortion of lower symmetry was looked for, except any that an order of spins or orbitals brings, so the crystal may be unstable against one.", "The hull is built from a list of measured and predicted phases of these elements, in the same method. Most of those were relaxed by a learned potential and then loosely by DFT, which in a few left the potential's cell as it was.", "In our tests the cohesive energies of 22 transition metals missed by 0.4 eV per atom on average, and a compound carries its elements' errors in proportion.", "The states at the Fermi level are averaged over about 0.1 eV.", "A label such as Y1 counts that element's sites, in the structure's order.", "The formation energy is relative to hcp Y (ferromagnetic in r²SCAN, unlike the real metal; the moments lower that metal by about 40 meV per Y atom), fcc Ag and α-Ga.", "Our list of phases has no other structure of this formula, so none was compared."], "structure": {"cell": {"a": 10.691, "b": 4.569, "c": 8.72, "beta": 114.84}, "sites": [["Y", "2a", 0, 0, 0], ["Y", "4i", 0.3422, 0, 0.3262], ["Ag", "4i", 0.0762, 0, 0.4028], ["Ag", "4i", 0.2873, 0, 0.9428], ["Ga", "4i", 0.3771, 0, 0.7079]], "relaxed_in": "r²SCAN", "before_relaxation": {"source": "a calculated one from the Alexandria database", "space_group": "C2/m", "cell": {"a": 10.733, "b": 4.614, "c": 8.793, "beta": 115.4}, "sites": [["Y", "2a", 0, 0, 0], ["Y", "4i", 0.3423, 0, 0.3262], ["Ag", "4i", 0.0756, 0, 0.4021], ["Ag", "4i", 0.2873, 0, 0.9427], ["Ga", "4i", 0.3766, 0, 0.7073]]}}, "values": {"formation_energy_eV_per_atom": -0.437, "energy_above_hull_meV_per_atom": 50, "cohesive_energy_eV_per_atom": 3.72, "band_gap_eV": 0.0, "states_at_fermi_level_per_eV_per_atom": 0.58, "unenhanced_sommerfeld_coefficient_mJ_per_K2_per_mol_of_atoms": 1.36, "density_g_per_cm3": 7.2, "volume_Å3_per_atom": 21.48, "magnetic_order": "none", "dimensions_of_bonding": 3, "is_polar": false, "nearest_neighbours_Å": {"Ag–Ga": 2.6, "Y–Ag": 3.11}, "neighbours": {"Y1": "8 Ag (4 at 3.11, 2 at 3.25 and 2 at 3.31 Å), 4 Ga at 3.26 Å and 2 Y at 3.57 Å", "Y2": "8 Ag at 3.14 to 3.24 Å, 4 Ga (1 at 3.14, 1 at 3.19 and 2 at 3.20 Å) and 2 Y at 3.46 and 3.57 Å", "Ag1": "3 Ga (2 at 2.61 and 1 at 3.20 Å), 1 Ag at 2.80 Å and 6 Y at 3.14 to 3.25 Å", "Ag2": "1 Ga at 2.60 Å, 2 Ag at 2.74 Å and 6 Y at 3.11 to 3.31 Å", "Ga": "4 Ag (1 at 2.60, 2 at 2.61 and 1 at 3.20 Å) and 6 Y at 3.14 to 3.26 Å"}, "lowest_mixture_of_other_formulas": [{"formula": "YAgGa", "space_group": "Imm2", "share_of_atoms": 0.667, "formation_energy_eV_per_atom": -0.573, "structure_is_by_analogy": true}, {"formula": "YAg2", "space_group": "I4/mmm", "share_of_atoms": 0.333, "formation_energy_eV_per_atom": -0.315, "structure_is_from": "the Materials Project"}], "energy_above_that_mixture_meV_per_atom": 50}, "notes_on_the_results": {"notes": ["No lower state came from starting with parallel or opposed spins."]}, "run_times": {"relaxation_and_ground_state": ["The learned potential PET-MAD, first guess at the structure, which DFT may not use (9 atoms): 13 s on 4 vCPUs (AMD EPYC).", "r²SCAN single point, 4 runs (9 atoms): from 8 s (192 k-points, light settings) to 23 s (60 k-points, spin-polarised) on 4 vCPUs (AMD EPYC), summing to 55 s.", "r²SCAN single point, 9 runs: from 9 s (9 atoms, 192 k-points, spin-polarised, light settings) to 29 s (18 atoms, 96 k-points, spin-polarised, light settings) on 16 vCPUs (AMD EPYC), summing to 2.1 min.", "r²SCAN relaxation (9 atoms, 192 k-points, 5 steps): 12 s on 16 vCPUs (AMD EPYC).", "r²SCAN single point with band energies (9 atoms, 240 k-points, bands at 315 k-points): 20 s on 16 vCPUs (AMD EPYC).", "Together these used 47 vCPU-minutes."]}}